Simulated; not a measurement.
{"formula": "Rb3Li2PbCl9", "space_group": "P-3m1", "property": "electric field gradients and quadrupole couplings", "method": {"name": "r²SCAN+rVV10", "program": "dft", "known_error": "In our tests on 74 crystals, 83 quadrupole couplings of various elements lay typically 10% from the measured ones, and within 25% four times in five, though small ones can be far off."}, "notes": ["The gradients are for atoms at rest. Vzz is the tensor's principal value of largest size. A coupling is the size of eQVzz/h, for the isotope's tabulated quadrupole moment Q (Stone, IAEA, INDC(NDS)-0833, 2021). A site's number counts its element's sites in the structure's order.", "Spin–orbit coupling is left out, which can move the gradients at and beside Pb. In our tests it moved some heavy elements' by next to nothing, and Bi's in Bi₂Se₃ by over half.", "We haven't compared a gradient at Pb with measurement, so the known error doesn't cover it."], "caution": "The crystal's structure or ground state is in some doubt; see the notes after the results.", "structure": {"cell": {"a": 7.185, "c": 8.918}, "sites": [["Rb", "1a", 0, 0, 0], ["Rb", "2d", "1/3", "2/3", 0.3029], ["Li", "2d", "1/3", "2/3", 0.8927], ["Pb", "1b", 0, 0, 0.5], ["Cl", "3e", 0.5, 0, 0], ["Cl", "6i", 0.1665, 0.8335, 0.6634]], "relaxed_in": "r²SCAN+rVV10", "starting_structure": "a calculated one from the Alexandria database"}, "values": {"sites": {"Rb1": {"Vzz_1e21_V_per_m2": 2.56, "asymmetry": 0.0, "isotope": "87Rb", "quadrupole_coupling_size_MHz": 8.25, "highest_NQR_line_MHz": 4.12}, "Rb2": {"Vzz_1e21_V_per_m2": -0.78, "asymmetry": 0.0, "isotope": "87Rb", "quadrupole_coupling_size_MHz": 2.51, "highest_NQR_line_MHz": 1.25}, "Li": {"Vzz_1e21_V_per_m2": 0.136, "asymmetry": 0.0, "isotope": "7Li", "quadrupole_coupling_size_MHz": 0.131, "highest_NQR_line_MHz": 0.066}, "Pb": {"Vzz_1e21_V_per_m2": 0.21, "asymmetry": 0.0}, "Cl1": {"Vzz_1e21_V_per_m2": 2.8, "asymmetry": 0.32, "Vzz_axis": "at 15° to its shortest bond (to Li)", "isotope": "35Cl", "quadrupole_coupling_size_MHz": 5.53, "highest_NQR_line_MHz": 2.81}, "Cl2": {"Vzz_1e21_V_per_m2": 18.6, "asymmetry": 0.01, "Vzz_axis": "towards a neighbouring Pb", "isotope": "35Cl", "quadrupole_coupling_size_MHz": 36.7, "highest_NQR_line_MHz": 18.4}}}, "ground_state": {"method": "r²SCAN+rVV10", "program": "dft", "energy_above_hull_meV_per_atom": 32, "magnetic_order": "none"}, "notes_on_the_results": {"notes": ["By Löwdin's projections, Cl1's p orbital along the axis of Vzz holds 1.91 electrons, and the two across it 1.95 each on average; Cl2's p orbital along the axis of Vzz holds 1.60 electrons, and the two across it 1.94 each on average. These counts move charge from anions to cations, so they compare only between sites with like neighbours, and to about 0.03 electron. In our tests such counts followed large changes of a gradient, but not always those of about 10%.", "The remaining notes are on the crystal's structure and ground state.", "At its size, the gap in r²SCAN+rVV10 is typically 20 to 40% too narrow, by our tests, and can be under half the real one."]}, "run_times": {"this_property": ["r²SCAN+rVV10 single point with electric field gradients (15 atoms, 135 k-points): 19 s on 4 vCPUs (Intel Xeon).", "r²SCAN+rVV10 single point (15 atoms, 135 k-points): 25 s on 4 vCPUs (Intel Xeon).", "Together these used 2.9 vCPU-minutes."]}}